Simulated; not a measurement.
{"formula": "Mn12Ge4N3", "space_group": "P4/m", "property": "altermagnetism and spin splitting", "method": {"name": "r²SCAN", "program": "The DFT code and BoltzTraP2 26.3.1", "known_error": "Its classing of a given order agreed with a second analysis for all 137 antiferromagnets in our tests, and r²SCAN overstated the largest splitting by 40% in the one metal that we set against photoemission (Yang et al., arXiv:2405.12575)."}, "notes": ["The remaining notes are on the crystal's structure and ground state.", "A non-collinear magnetic order, of which none was calculated, may be lower.", "r²SCAN can give a metal moments that are too large, or that the real one lacks, and can choose the wrong order.", "r²SCAN's large moments on Mn made several metals' volumes over 5% too large in our tests."], "caution": "The crystal's structure or ground state is in some doubt; see the notes after the results.", "structure": {"cell": {"a": 5.588, "c": 8.048}, "sites": [["Mn", "2g", 0, 0, 0.2495], ["Mn", "2h", 0.5, 0.5, 0.2533], ["Mn", "4j", 0.1883, 0.3115, 0], ["Mn", "4k", 0.2543, 0.2521, 0.5], ["Ge", "4i", 0, 0.5, 0.2722], ["N", "1a", 0, 0, 0], ["N", "1b", 0, 0, 0.5], ["N", "1c", 0.5, 0.5, 0]], "relaxed_in": "r²SCAN", "starting_structure": "a calculated one from the Materials Project"}, "values": {"is_altermagnet": true, "largest_spin_moment_within_a_sphere_μB": 3.48, "wave_type": "d", "mean_splitting_in_the_top_1_eV_of_filled_states_eV": 0.086, "mean_splitting_in_the_bottom_1_eV_of_empty_states_eV": 0.069, "largest_splitting_in_those_filled_states_eV": 0.489, "largest_spin_polarisation_of_a_current_percent": 23, "is_clearly_below_other_sorts_of_order": false, "best_other_order_less_best_altermagnet_meV_per_magnetic_atom": 1.1}, "ground_state": {"method": "r²SCAN", "program": "dft", "energy_above_hull_meV_per_atom": 7, "magnetic_order": "antiferromagnetic", "kind_of_order_is_decided_in_this_method": false}, "notes_on_the_results": {"notes": ["In the calculated order, spins are opposed in all of the Mn4–Mn4 pairs at 2.76 Å and in half of the Mn2–Mn4 pairs at 2.78 Å. An element's sites are numbered as they come in the structure. The real crystal's pattern can be another.", "It is an altermagnet, of d-wave type. No translation or inversion takes one spin's atoms to the other's, but a fourfold rotoinversion does. So the two spins' bands are split, with a sign that changes across two surfaces through Γ. Of the orders that were searched, the best that isn't an altermagnet lies within 4 meV per Mn of it, which is too close to rank. An order that alternates from cell to cell is no altermagnet. For each of the 5 distinct ways to double the cell, the one that is most like this order was also run, with no atom moved from this order's own relaxed structure. The lowest of those, which alternates across the (001) planes, lies 27 meV per Mn higher. The energy that is given for the best other order counts the lowest of the doubled cells too.", "The splittings leave out spin–orbit coupling, and are between each band and the same band of the other spin at its k-point. A mean splitting is over a mesh of 251 k-points that is skewed to keep off the planes where symmetry allows no splitting. The largest splitting found in the top 1 eV of the filled states is 0.49 eV, between −0.47 and +0.02 eV from the Fermi level, at a point near k = (0.33, 0.22, 0). Bands are paired in order of energy, which understates a splitting where they cross. By BoltzTraP2, at 300 K and with one relaxation time for both spins, a current is polarised by up to 23%, one way roughly along [1 −3 0] and the other way roughly along [3 1 0]. Here k is in the reciprocal axes of the conventional cell.", "The remaining notes are on the crystal's structure and ground state.", "The magnetic order is undecided, since the lowest states are too close to rank with confidence.", "In its magnetic order, a distortion shifts atoms by up to 0.09 Å, which is averaged out in the structure that is given."]}, "run_times": {"this_property": ["r²SCAN single point with band energies (19 atoms, 392 k-points, bands at 125 k-points, spin-polarised): 1.8 min on 16 vCPUs (AMD EPYC).", "BoltzTraP2, band interpolation and Boltzmann transport for one spin (19 atoms, 9 bands, 246 irreducible k-points): 2 s on 16 vCPUs (AMD EPYC).", "r²SCAN single point, 6 runs (spin-polarised): from 37 s to 2.4 min (both of those: 38 atoms, 128 k-points) on 16 vCPUs (AMD EPYC), summing to 7.3 min.", "Together these used 2.4 vCPU-hours."]}}